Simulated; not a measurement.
{"formula": "AgZn2GaO4", "space_group": "I-42m", "property": "point defect", "of": {"defect": "interstitial H"}, "method": {"name": "r²SCAN supercell at one k-point, searched from several starting structures in PBEsol, relaxed in VASP, given its energies by single points in our DFT code, corrected for its size, and set against HSE06's band edges", "program": "VASP 6.6.1 for the supercells' structures, with our DFT code for their energies, our DFT code for the band edges and the permittivity, and pydefect 0.10.1 for the correction", "known_error": "Hydrogen's levels were 0.07 eV from measured ones on average in eight semiconductors; formation energies were 0.5 eV off for Schottky and Frenkel pairs, nearly all in halides, and a like calculation of neutral oxygen vacancies was 0.8 eV off. All those tests but the oxygen vacancies' had VASP's energies for the supercells, and not our DFT code's. The cells weren't relaxed again in our DFT code, which would usually change the energies only slightly."}, "notes": ["Charges from +1 to −1 were calculated, in a supercell of 64 atoms whose images lie 9.7 Å apart. There, at one mean-value k-point, away from Γ, VASP relaxed eleven defect structures with PBEsol, and then, with r²SCAN, the best at each charge that the defect held. A relaxation stops, often at its first step in the second functional, once it is predicted to gain under 4 meV more in the first or 8 meV in the second, and that gain is counted. One that runs out of steps may have up to 50 meV left. The size correction (after Kumagai and Oba) uses a static permittivity of 9.4 to 10.9 by axis.", "Only its likeliest places were calculated, so a lower one may have been missed. Only the nearest neighbours are listed, so longer bonds may be left out.", "The remaining notes are on the crystal's structure and ground state.", "r²SCAN puts Cu's and Ag's filled d levels too high, so such a compound's gap is typically 0.8 to 1.5 eV too narrow, and can close."], "caution": "Some of these results are doubtful; see the notes after them.", "structure": {"cell": {"a": 4.84, "c": 8.588}, "sites": [["Ag", "2a", 0, 0, 0], ["Zn", "4d", 0, 0.5, 0.25], ["Ga", "2b", 0, 0, 0.5], ["O", "8i", 0.2091, 0.2091, 0.3637]], "relaxed_in": "r²SCAN", "starting_structure": "a calculated one from the Alexandria database"}, "values": {"host_band_gap_eV": 1.65, "stable_charges": [1, 0], "transition_levels": [{"charges": "+1/0", "above_valence_band_eV": 1.62, "below_conduction_band_eV": 0.03, "kind": "shallow donor"}], "formation_energy_with_fermi_level_at_valence_band_top_eV": {"+1": -0.31, "0": 1.31}, "formation_energy_with_fermi_level_in_mid_gap_eV": 0.51, "growth_for_these_energies": {"chemical_potentials_from_elements_at_0_K_eV": {"H": -1.28}, "in_equilibrium_with": ["the phases into which the crystal would decompose, in its place", "elemental Ag", "solid ZnO from the Materials Project", "solid AgGaO₂ from the Materials Project", "solid ZnGa₂O₄ from the Materials Project", "solid Zn(OH)₂ from the Materials Project"]}}, "ground_state": {"method": "r²SCAN", "program": "our DFT code", "energy_above_hull_meV_per_atom": 79, "magnetic_order": "none"}, "notes_on_the_results": {"notes": ["Aligned by the mean electrostatic potential, HSE06's valence-band top lies 0.85 eV below r²SCAN's, and its conduction-band bottom 0.36 eV above r²SCAN's, whose gap is 0.44 eV with the supercell's settings. Unless it is said below, a deep level stays put while those edges move, so its depth changes by that edge's shift.", "The formation energies and levels are from single points in our DFT code with r²SCAN, at the same k-point, on the structures that VASP relaxed: the perfect cell's and the defect's at charges of +1, 0 and −1. The elements' energies are our DFT code's too, as the chemical potentials are. The structures, the spins, the orbitals that decide which states count and the band masses are VASP's. So are r²SCAN's own gap and band edges above.", "The level (+1/0) is shallow: no deeper state of its electron was found by a search that began in PBEsol, and a hydrogen-like model with a calculated band mass of 0.19 free-electron masses binds it by roughly 0.027 eV.", "At a charge of +1, it has 1 O at 1.00 Å.", "By these energies the crystal can't form from O₂ at 1000 K and 1 bar (−1.10 eV for O), so, of the growths that its competing phases allow, the one that needs the least of that gas is taken, whether or not it is the best. These energies put the crystal 79 meV per atom above its competing phases of other formulas, so it is taken as level with them, which narrows the chemical potentials' range or fixes them. From H₂ gas at 1000 K and 1 bar, whatever else that would form, H⁺ costs −0.89 eV with the Fermi level at the valence-band top.", "These numbers aren't settled, and are only for information. With the Fermi level at the valence-band top, the formation energy came out at 4.76 eV at a charge of −1.", "Steam and hydrogen's other gaseous compounds are counted only as solids at 0 K, so in a crystal that hydrogen reduces easily the true formation energy is higher. With the Fermi level less than 0.31 eV above the valence-band top its energy is below zero, so it would form until it had pushed the Fermi level back. No growth is in equilibrium with so unstable a crystal. Its own atoms' chemical potentials are on average 0.08 eV higher than those that are used, and one element's may be many times that, which would shift the formation energies, but not the levels."]}, "run_times": {"this_property": ["Our DFT code, r²SCAN single point, 5 runs: from 4 s (8 atoms, 5×5×5 k-mesh) to 43 s (65 atoms, 1 k-point, spin-polarised) on 4 vCPUs, summing to 1.7 min.", "Our DFT code, HSE06 single point (8 atoms, 6×6×6 k-mesh): 22 s on 16 vCPUs (AMD EPYC).", "Our DFT code, r²SCAN single point with band energies (8 atoms, 6×6×6 k-mesh, bands at 4 k-points): 7 s on 4 vCPUs (AMD EPYC).", "Our DFT code, r²SCAN DFPT Γ-point phonons, permittivity and Born charges with their ground state (8 atoms, 432 k-points, 12×12×12 k-mesh for the density and further k-points of its own for the field's response): 2.1 min on 16 vCPUs (AMD EPYC).", "pydefect, finite-size charge corrections, 11 runs: 2 to 3 s each on 4 vCPUs, summing to 23 s.", "Its runs, timed or not, include those on the perfect crystal, and any on an element, but not those behind its hull of competing phases."]}}